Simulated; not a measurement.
{"formula": "CaLaMg2Au4", "space_group": "R-3m", "property": "orbital make-up of the electronic states", "method": {"name": "r²SCAN, with Löwdin's projections of the states", "program": "our DFT code", "known_error": "In our tests on 61 crystals, our DFT code and VASP agreed within 0.05 eV on a centre and 1 point on a share nine times in ten, but another choice of orbitals often changes a share by 10 to 60% of itself, and typically moves a centre by 0.1 eV, or by 0.3 for an early metal's d and 0.7 for a metal's p."}, "notes": ["Our DFT code projects the states on free atoms' orbitals, made orthogonal by Löwdin's method, and our own script averages over energy, so counts and shares are approximate.", "A shell's centre is the mean energy of the middle 80% of its filled states, over all its element's atoms, and its marks are the means around their 10% and 90% points. Its count includes its share of the bonds, so a formally empty shell has one too.", "Energies are from the Fermi level, and states are counted down to −12 eV, or −17 for La 5d. A shell may have gaps between its marks, so its centre is a mean and needn't be a level. Weight in a distant band can pull a mark far out, and the centre too.", "Densities of states are of both spins, and are converged to about 5%, except beside narrow peaks and in dips. Those at the Fermi level are averaged over about 0.1 eV, so beside a steep edge they take in its tail.", "The empty d shell of Ca is projected on for the shares, and not for the counts.", "The d shells of Ca and La are wide enough to take in part of the neighbours' states, so their weight in the filled states and at the Fermi level can be too high.", "The f shell of La is empty in the free atom, so its count is mixed in from other states, and its weight in the filled states and at the Fermi level depends much on the projection.", "These states are calculated without spin–orbit coupling, which would split Au 5d."], "caution": "Some of these results are doubtful; see the notes after them.", "values": {"filled_shells": {"La 5d": {"electrons_per_atom": 2.4, "centre_eV": -2.48, "lower_mark_eV": -5.9, "upper_mark_eV": -0.2}, "La 4f": {"electrons_per_atom": 0.2, "centre_eV": -2.39, "lower_mark_eV": -5.5, "upper_mark_eV": -0.2}, "Au 5d": {"electrons_per_atom": 9.8, "centre_eV": -4.91, "lower_mark_eV": -5.8, "upper_mark_eV": -3.9}}, "states_at_the_fermi_level_per_eV_per_atom": 0.52, "mean_states_per_eV_per_atom_in_ranges_from_the_fermi_level": {"−1.5 to 0 eV": 0.34, "−0.3 to 0 eV": 0.54, "0 to 0.3 eV": 0.56, "0 to 1.5 eV": 0.53}, "shares_at_the_fermi_level_percent": {"La 5d": 28, "Ca 3d": 11, "Au 5d": 5, "La 4f": 3, "the rest": 54}, "states_at_the_fermi_level_per_eV_per_atom_of_its_element": {"Ca 3d": 0.45, "La 5d": 1.15, "La 4f": 0.12, "Au 5d": 0.049}}, "structure": {"cell": {"a": 4.688, "c": 28.571}, "sites": [["Ca", "3a", 0, 0, 0], ["La", "3b", 0, 0, 0.5], ["Mg", "6c", 0, 0, 0.2549], ["Au", "6c", 0, 0, 0.1058], ["Au", "6c", 0, 0, 0.3901]], "relaxed_in": "r²SCAN", "starting_structure": "a calculated one from the Alexandria database"}, "ground_state": {"method": "r²SCAN", "program": "our DFT code", "energy_above_hull_meV_per_atom": 22, "magnetic_order": "none"}, "notes_on_the_results": {"notes": ["Within 1.5 eV of the Fermi level the density of states, per eV and atom and averaged over about 0.1 eV, is highest (0.71) at +0.35 eV. It stays above half of that from −0.47 to +0.88 eV. Within 1.5 eV of the Fermi level it is lowest (0.24) at −1.25 eV.", "The rest of the states lies in shells that aren't named, such as most elements' outer s, or in no orbital, as between the atoms. At the Fermi level it is so large that the named shells are a poor description. Most metals' empty p shells aren't projected on, so their neighbours' counts and shares take in part of that weight."]}, "run_times": {"this_property": ["Our DFT code, r²SCAN single point with density of states, 2 runs (8 atoms, 9×9×9 k-mesh, 16×16×16 k-mesh for the density of states): 33 to 38 s each on 16 vCPUs (AMD EPYC).", "Of these, the runs added for the analysis of the shells (methods run: r²SCAN) used 10 vCPU-minutes.", "Of these, the runs added for the analysis of the Fermi level (methods run: r²SCAN) used 8.8 vCPU-minutes.", "A calculation may also rest on runs that weren't added for it."]}}